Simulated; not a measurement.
{"formula": "K4Ce3PuSe8", "space_group": "R-3m", "property": "orbital make-up of the electronic states", "method": {"name": "r²SCAN+rVV10, with Löwdin's projections of the states", "program": "our DFT code", "known_error": "In our tests on 61 crystals, our DFT code and VASP agreed within 0.05 eV on a centre and 1 point on a share nine times in ten, but another choice of orbitals often changes a share by 10 to 60% of itself, and typically moves a centre by 0.1 eV, or by 0.3 for an early metal's d and 0.7 for a metal's p."}, "notes": ["Our DFT code projects the states on free atoms' orbitals, made orthogonal by Löwdin's method, and our own script averages over energy, so counts and shares are approximate.", "A shell's centre is the mean energy of the middle 80% of its filled states, over all its element's atoms, and its marks are the means around their 10% and 90% points. Its count includes its share of the bonds, so a formally empty shell has one too.", "Energies are from the valence-band top, and states are counted down to −12 eV, or −17 for K 3p, Ce 5d, Pu 6d and Se 4p. A shell may have gaps between its marks, so its centre is a mean and needn't be a level. Weight in a distant band can pull a mark far out, and the centre too.", "In reality the 5f states of Pu are much changed by spin–orbit coupling and by correlation, which are left out, so their figures are only a rough guide.", "The shares of the highest filled and the lowest empty state are means over any states that are degenerate with them. Those within 0.3 eV can differ, since a flatter band nearby can outweigh that state.", "The rest of the states lies in shells that aren't named, such as most elements' outer s, or in no orbital, as between the atoms. Most metals' empty p shells aren't projected on, so their neighbours' counts and shares take in part of that weight.", "The d shells of Ce and Pu are wide enough to take in part of the neighbours' states, so their weight in the filled states can be too high.", "These states are calculated without spin–orbit coupling, which would split Ce 4f and Se 4p.", "The remaining notes are on the crystal's structure and ground state.", "r²SCAN leaves the 4f electron of trivalent Ce at the Fermi level, which can make an insulator a metal. A partly filled 4f shell has several states in r²SCAN, and a calculation can end in one that is up to 0.1 eV per atom above the lowest.", "A partly filled 5f shell has several states in r²SCAN, and a calculation can end in one that is up to 0.1 eV per atom above the lowest, with another gap and another ranking of the magnetic orders.", "r²SCAN puts the filled 5f levels of plutonium too high and the empty ones too low, so the real gap may be much wider than r²SCAN's.", "r²SCAN+rVV10 can choose the wrong magnetic order, or give one to a crystal that really has none."], "caution": "The crystal's structure or ground state is in some doubt; see the notes after the results.", "values": {"filled_shells": {"K 3p": {"electrons_per_atom": 6.0, "centre_eV": -14.37, "lower_mark_eV": -14.5, "upper_mark_eV": -14.2}, "Ce 5d": {"electrons_per_atom": 1.7, "centre_eV": null, "lower_mark_eV": null, "upper_mark_eV": -2.4}, "Ce 4f": {"electrons_per_atom": 1.2, "centre_eV": -0.25, "lower_mark_eV": -2.1, "upper_mark_eV": 0.0}, "Pu 6d": {"electrons_per_atom": 2.0, "centre_eV": null, "lower_mark_eV": null, "upper_mark_eV": -2.5}, "Pu 5f": {"electrons_per_atom": 5.3, "centre_eV": -1.15, "lower_mark_eV": -2.4, "upper_mark_eV": -0.7}, "Se 4p": {"electrons_per_atom": 4.8, "centre_eV": -2.7, "lower_mark_eV": -3.6, "upper_mark_eV": -1.9}}, "shares_within_0.3_eV_of_the_valence_band_top_percent": {"Ce 4f": 99}, "shares_within_0.3_eV_of_the_conduction_band_bottom_percent": {"Pu 5f": 86, "Se 4p": 6, "Ce 4f": 4, "Ce 5d": 2, "the rest": 2}, "shares_of_the_highest_filled_state_percent": {"Ce 4f": 100}, "shares_of_the_lowest_empty_state_percent": {"Pu 5f": 89, "Se 4p": 4, "Ce 5d": 4, "Ce 4f": 1, "the rest": 1}}, "structure": {"cell": {"a": 8.707, "c": 22.55}, "sites": [["K", "3a", 0, 0, 0], ["K", "9e", 0.5, 0, 0], ["Ce", "9d", 0.5, 0, 0.5], ["Pu", "3b", 0, 0, 0.5], ["Se", "6c", 0, 0, 0.2383], ["Se", "18h", 0.1651, 0.8349, 0.5707]], "relaxed_in": "r²SCAN+rVV10", "starting_structure": "a calculated one from the Alexandria database"}, "ground_state": {"method": "r²SCAN+rVV10", "program": "our DFT code", "energy_above_hull_meV_per_atom": 1, "magnetic_order": "antiferromagnetic", "kind_of_order_is_decided_in_this_method": false}, "notes_on_the_results": {"notes": ["Part of Ce 5d lies far down, among the s bands, which pull its lower mark down to −11.4 eV, and can pull its centre too, which comes out at −3.73 eV, so neither is given as a value.", "Part of Pu 6d lies far down, among the s bands, which pull its lower mark down to −12.7 eV, and can pull its centre too, which comes out at −4.58 eV, so neither is given as a value.", "The highest energy at which K 3p holds most of the states is −14.23 eV, and the next band begins 0.95 eV above that.", "The remaining notes are on the crystal's structure and ground state.", "The ground state's moments on plutonium are the spins alone, without the orbital moments that spin–orbit coupling brings. The real moments on plutonium, and their order, may be quite different, or they may vanish.", "The ground state's band edges weren't searched for again with spin–orbit coupling, so its gap with that may be too wide."]}, "run_times": {"this_property": ["Our DFT code, r²SCAN+rVV10 single point with density of states, with its SCF unconverged (32 atoms, 48 k-points, 256-point k-mesh for the density of states, spin-polarised): 39 min on 16 vCPUs (Intel Xeon).", "Our DFT code, r²SCAN+rVV10 single point with density of states (32 atoms, 48 k-points, 256-point k-mesh for the density of states, spin-polarised): 56 min on 32 vCPUs (Intel Xeon).", "Together these used 40 vCPU-hours."]}}